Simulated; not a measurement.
{"formula": "NaYTiO4", "space_group": "Pbcm", "property": "surface energy and band edges", "of": {"face": "(2 1 1)", "termination": "O (out of Na2O), with 2 Na (out of Na2O) at 0.41 Å and 2 O at 0.75 Å beneath it as cut"}, "method": {"name": "r²SCAN on a slab, with HSE06 for the band edges that are marked so", "program": "dft", "known_error": "In our tests on ten faces, ionisation energies were on average 0.4 eV off in HSE06 and 0.8 in r²SCAN, and up to 1.1 and 1.7 too low (MgO), and seven faces' affinities 0.3 and 0.4 eV off on average, and up to 0.9 and 1.2; the surface energy is untested."}, "notes": ["The band edges are the crystal's own, and leave out the face's states in the gap.", "The cut isn't flat, but goes round some atoms.", "The slab is bare and stoichiometric. A learned potential (PET-OMat) chose its cut and starting positions, from which r²SCAN relaxed it, with its middle held. A reconstruction may have been missed.", "The remaining notes are on the crystal's structure and ground state.", "The gap in r²SCAN is typically 20 to 30% too narrow, by our tests."], "caution": "Some of these results are doubtful; see the notes after them.", "structure": {"cell": {"a": 12.363, "b": 5.375, "c": 5.243}, "sites": [["Na", "4d", 0.0865, 0.0033, 0.25], ["Y", "4d", 0.3937, 0.0248, 0.25], ["Ti", "4d", 0.2366, 0.5089, 0.25], ["O", "4c", 0.2566, 0.25, 0], ["O", "4c", 0.7113, 0.25, 0], ["O", "4d", 0.0969, 0.5482, 0.25], ["O", "4d", 0.4355, 0.4305, 0.25]], "relaxed_in": "r²SCAN", "starting_structure": "a calculated one from the Materials Project", "slab": {"atoms": 168, "thickness_A": 19.2, "surface_cell": {"a": 7.51, "b": 14.46, "gamma": 90.7}}}, "values": {"surface_energy_J_per_m2": 1.13, "ionisation_energy_eV": 6.07, "electron_affinity_eV": 3.1, "ionisation_energy_hse06_eV": 6.75, "electron_affinity_hse06_eV": 2.59, "gap_at_face_eV": 2.62, "filled_surface_states_above_valence_top_eV": 0.22, "empty_surface_states_below_conduction_bottom_eV": 0.13, "tensile_surface_stress_averaged_over_directions_N_per_m": 1.1, "outer_atoms_move_out_from_slab_middle_A": {"O": -0.36}}, "ground_state": {"method": "r²SCAN", "program": "dft", "energy_above_hull_meV_per_atom": 21, "magnetic_order": "none"}, "notes_on_the_results": {"notes": ["Relaxing moves O atoms by up to 1.2 Å, so the values are of a face that has rearranged, and may no longer end as it was cut.", "The gap at the face isn't converged with thickness: a thinner slab's is at most 2.31 eV.", "The cut breaks 12.9 Na–O (2.45 to 2.93 Å), 9.2 Y–O (2.17 to 2.68 Å) and 5.5 Ti–O (1.93 to 2.49 Å) bonds per nm², for the two new faces together.", "Another cut of this face gives 1.14 J/m²."]}, "run_times": {"this_property": ["The learned potential PET-OMat, first guess at the structure, which DFT may not use (28 atoms): 15 s on 4 vCPUs (AMD EPYC).", "The learned potential PET-OMat, screening and relaxations of candidate slabs, 4 runs: from 2.2 min (at most 128 atoms, 1 face) to 9.2 min (at most 128 atoms, 13 faces) on 16 vCPUs (AMD EPYC), summing to 18 min.", "r²SCAN relaxation in a fixed cell, 8 runs (cell with vacuum): from 13 s (28 atoms, 12 k-points, 5 steps) to 6.5 min (168 atoms, 6 k-points, 8 steps) on 16 vCPUs, summing to 14 min.", "r²SCAN single point, 5 runs (28 atoms): from 20 s (32 k-points) to 52 s (16 k-points, cell with vacuum) on 4 vCPUs (Intel Xeon), summing to 2.7 min.", "r²SCAN single point, 10 runs (cell with vacuum): from 21 s (56 atoms, 16 k-points) to 3.6 min (168 atoms, 6 k-points) on 16 vCPUs, summing to 11 min.", "r²SCAN single point with band energies, 4 runs (cell with vacuum): from 23 s (56 atoms, 16 k-points, bands at 28 k-points) to 8.5 min (168 atoms, 6 k-points, bands at 17 k-points) on 16 vCPUs, summing to 18 min.", "r²SCAN single point with band energies, 2 runs (28 atoms, bands at 1 k-point): 16 s (18 k-points) and 38 s (36 k-points) on 4 vCPUs (Intel Xeon).", "HSE06 single point, 5 runs: from 33 s (28 atoms, 36 k-points) to 2.4 min (84 atoms, 2 k-points, cell with vacuum) on 16 vCPUs, summing to 7.4 min.", "Together these used 19 vCPU-hours.", "These runs were for 4 cuts of its faces together."]}}